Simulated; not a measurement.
{"series": "A free film of HfO2 with faces that come from the fluorite cube's {111}, 3 layers of cations thick, at its crystal's own lattice, bare", "what_changes": "the phase and its face", "about": "These values are gathered from the members' own records, and the series may have further members that aren't given here. A pair of members is compared in the methods that have both. The methods disagree on it if two put it in opposite orders, each by more than any stated margin, and it's otherwise too close to tell if one is within that margin. Signs are counted likewise. A percentage is null where the mean size is within the margin. Agreement between methods doesn't show that they're right.", "quantities": [{"quantity": "the mean surface energy of its two faces, in J/m²", "methods_and_checks": ["Single points, in VASP unless another code is named, on r²SCAN+rVV10 structures that the learned potential PET-MAD searched, at 0 K with static nuclei. One-shot HSE06 is HSE06's energy and levels on r²SCAN+rVV10's orbitals, without self-consistency. r²SCAN+rVV10's bare surface energies, as means over Wulff shapes, against 17 measured on oxides, nearly all by calorimetry on powders: 28% off on average (our mark is 25%), and 7 are too large in size; the changes between them are 79% off (mark 50%), and 37 of 49 go the right way. This missed our marks. The measurements disagree too: monoclinic ZrO2 has 3.45 J/m² by its heat of solution (Radha et al., 2009), and 1.93 by that of adsorbing water (Drazin and Castro, 2015). r²SCAN+rVV10's shifts of the outer atoms, against 18 from diffraction on TiO2, Al2O3, MgO and ZnO: 64% off on average (our mark is 40%), and 12 are too large in size; 16 of 18 have the right sign. This missed our marks. A search with twice the effort, from another seed, found a lower form, by over 0.02 J/m², in 0 of 40 bare films that keep their phase. The largest gain was 0.00 J/m², or 0% of their mean surface energy. The records give the forms so found, but a film with no such start may have missed as much."], "members": [{"member": "antipolar orthorhombic (Pbca), (211)", "r²SCAN+rVV10": 1.64, "r²SCAN": 1.382, "PBEsol": 1.303, "LDA": 1.553, "one-shot HSE06": 1.246}, {"member": "cubic (Fm-3m), (111)", "note": "It keeps its phase only while its symmetry is held.", "r²SCAN+rVV10": 1.345, "r²SCAN": 1.094, "PBEsol": 1.05, "LDA": 1.306, "one-shot HSE06": 0.989, "HSE06": 0.987}, {"member": "cubic P-43m (the rhombohedral R3m phase before any strain), (111)", "note": "It keeps its phase only while its symmetry is held. Its cut leaves two unlike faces.", "r²SCAN+rVV10": 1.478, "r²SCAN": 1.235, "PBEsol": 1.174, "LDA": 1.42, "one-shot HSE06": 1.123, "HSE06": 1.121}, {"member": "monoclinic (P2₁/c), (-111)", "r²SCAN+rVV10": 1.502, "r²SCAN": 1.265, "PBEsol": 1.181, "LDA": 1.398, "one-shot HSE06": 1.133, "HSE06": 1.129}, {"member": "monoclinic (P2₁/c), (111)", "r²SCAN+rVV10": 1.705, "r²SCAN": 1.468, "PBEsol": 1.383, "LDA": 1.626, "one-shot HSE06": 1.334, "HSE06": 1.33}, {"member": "non-polar orthorhombic (Pbcn), (111)", "note": "A film that we count as having left this phase is 0.16 J/m² lower in r²SCAN+rVV10. Any faces with which it leaves its phase are passed over, so its faces needn't be those that it has at other thicknesses.", "r²SCAN+rVV10": 1.69, "r²SCAN": 1.476, "PBEsol": 1.357, "LDA": 1.556, "one-shot HSE06": 1.346, "HSE06": 1.341}, {"member": "polar orthorhombic (Pca2₁), (111)", "note": "Its faces have over 11 μC/cm² of uncancelled charge."}, {"member": "polar orthorhombic (Pmn2₁), (011)", "note": "It has left its phase, as it was cut."}, {"member": "polar orthorhombic (Pmn2₁), (110)", "r²SCAN+rVV10": 1.655, "r²SCAN": 1.414, "PBEsol": 1.337, "LDA": 1.578, "one-shot HSE06": 1.295, "HSE06": 1.292}, {"member": "rhombohedral (R3), (111)", "note": "It has left its phase, as it was cut, and its middle fits the tetragonal (P4₂/nmc) crystal."}, {"member": "tetragonal (P4₂/nmc), (101)", "note": "A film that we count as having left this phase is 0.05 J/m² lower in r²SCAN+rVV10.", "r²SCAN+rVV10": 1.543, "r²SCAN": 1.305, "PBEsol": 1.232, "LDA": 1.468, "one-shot HSE06": 1.193, "HSE06": 1.19}], "agreement": {"margin": 0.02, "all methods": {"on_each_member's_sign": {"agree": 8, "disagree": 0}, "on_each_pair's_order": {"agree": 23, "disagree": 2, "too_close_to_tell": 3}}, "r²SCAN against r²SCAN+rVV10": {"on_each_member's_sign": {"agree": 8, "disagree": 0}, "on_each_pair's_order": {"agree": 26, "disagree": 0, "too_close_to_tell": 2}, "mean_difference": -0.24, "mean_absolute_difference_as_percent_of_the_mean_size": 15.3, "mean_absolute_difference_in_changes_between_members_as_percent_of_their_mean_size": 9.6}, "PBEsol against r²SCAN+rVV10": {"on_each_member's_sign": {"agree": 8, "disagree": 0}, "on_each_pair's_order": {"agree": 24, "disagree": 0, "too_close_to_tell": 4}, "mean_difference": -0.318, "mean_absolute_difference_as_percent_of_the_mean_size": 20.2, "mean_absolute_difference_in_changes_between_members_as_percent_of_their_mean_size": 11.5}, "LDA against r²SCAN+rVV10": {"on_each_member's_sign": {"agree": 8, "disagree": 0}, "on_each_pair's_order": {"agree": 23, "disagree": 2, "too_close_to_tell": 3}, "mean_difference": -0.0816, "mean_absolute_difference_as_percent_of_the_mean_size": 5.2, "mean_absolute_difference_in_changes_between_members_as_percent_of_their_mean_size": 22.6}, "one-shot HSE06 against r²SCAN+rVV10": {"on_each_member's_sign": {"agree": 8, "disagree": 0}, "on_each_pair's_order": {"agree": 25, "disagree": 0, "too_close_to_tell": 3}, "mean_difference": -0.362, "mean_absolute_difference_as_percent_of_the_mean_size": 23.1, "mean_absolute_difference_in_changes_between_members_as_percent_of_their_mean_size": 12.1}, "HSE06 against r²SCAN+rVV10": {"on_each_member's_sign": {"agree": 7, "disagree": 0}, "on_each_pair's_order": {"agree": 19, "disagree": 0, "too_close_to_tell": 2}, "mean_difference": -0.361, "mean_absolute_difference_as_percent_of_the_mean_size": 23.2, "mean_absolute_difference_in_changes_between_members_as_percent_of_their_mean_size": 7.5}}}, {"quantity": "the film's energy over the compound's usual crystal, in meV per cation", "methods_and_checks": ["Single points, in VASP unless another code is named, on r²SCAN+rVV10 structures that the learned potential PET-MAD searched, at 0 K with static nuclei. One-shot HSE06 is HSE06's energy and levels on r²SCAN+rVV10's orbitals, without self-consistency. r²SCAN+rVV10's bare surface energies, as means over Wulff shapes, against 17 measured on oxides, nearly all by calorimetry on powders: 28% off on average (our mark is 25%), and 7 are too large in size; the changes between them are 79% off (mark 50%), and 37 of 49 go the right way. This missed our marks. The measurements disagree too: monoclinic ZrO2 has 3.45 J/m² by its heat of solution (Radha et al., 2009), and 1.93 by that of adsorbing water (Drazin and Castro, 2015). r²SCAN+rVV10's shifts of the outer atoms, against 18 from diffraction on TiO2, Al2O3, MgO and ZnO: 64% off on average (our mark is 40%), and 12 are too large in size; 16 of 18 have the right sign. This missed our marks. A search with twice the effort, from another seed, found a lower form, by over 0.02 J/m², in 0 of 40 bare films that keep their phase. The largest gain was 0.00 J/m², or 0% of their mean surface energy. The records give the forms so found, but a film with no such start may have missed as much."], "members": [{"member": "antipolar orthorhombic (Pbca), (211)", "r²SCAN+rVV10": 787.0, "r²SCAN": 687.3, "PBEsol": 648.4, "LDA": 751.5, "one-shot HSE06": 636.8}, {"member": "cubic (Fm-3m), (111)", "note": "It keeps its phase only while its symmetry is held.", "r²SCAN+rVV10": 818.8, "r²SCAN": 734.1, "PBEsol": 683.8, "LDA": 763.6, "one-shot HSE06": 690.6, "HSE06": 688.9}, {"member": "cubic P-43m (the rhombohedral R3m phase before any strain), (111)", "note": "It keeps its phase only while its symmetry is held. Its cut leaves two unlike faces.", "r²SCAN+rVV10": 834.7, "r²SCAN": 746.6, "PBEsol": 698.2, "LDA": 783.8, "one-shot HSE06": 703.7, "HSE06": 701.9}, {"member": "monoclinic (P2₁/c), (-111)", "r²SCAN+rVV10": 680.7, "r²SCAN": 573.1, "PBEsol": 534.9, "LDA": 633.6, "one-shot HSE06": 513.2, "HSE06": 511.5}, {"member": "monoclinic (P2₁/c), (111)", "r²SCAN+rVV10": 861.9, "r²SCAN": 742.3, "PBEsol": 699.3, "LDA": 822.1, "one-shot HSE06": 674.3, "HSE06": 672.4}, {"member": "non-polar orthorhombic (Pbcn), (111)", "note": "A film that we count as having left this phase is 0.16 J/m² lower in r²SCAN+rVV10. Any faces with which it leaves its phase are passed over, so its faces needn't be those that it has at other thicknesses.", "r²SCAN+rVV10": 966.2, "r²SCAN": 831.4, "PBEsol": 812.6, "LDA": 963.9, "one-shot HSE06": 738.9, "HSE06": 736.9}, {"member": "polar orthorhombic (Pca2₁), (111)", "note": "Its faces have over 11 μC/cm² of uncancelled charge.", "r²SCAN+rVV10": 829.4, "r²SCAN": 728.6, "PBEsol": 688.7, "LDA": 790.7, "one-shot HSE06": 674.5, "HSE06": 672.8}, {"member": "polar orthorhombic (Pmn2₁), (011)", "note": "It has left its phase, as it was cut.", "r²SCAN+rVV10": 712.2, "r²SCAN": 605.3, "PBEsol": 569.7, "LDA": 670.0, "one-shot HSE06": 544.3, "HSE06": 542.5}, {"member": "polar orthorhombic (Pmn2₁), (110)", "r²SCAN+rVV10": 912.8, "r²SCAN": 811.1, "PBEsol": 763.8, "LDA": 866.5, "one-shot HSE06": 764.8, "HSE06": 762.6}, {"member": "rhombohedral (R3), (111)", "note": "It has left its phase, as it was cut, and its middle fits the tetragonal (P4₂/nmc) crystal.", "r²SCAN+rVV10": 810.4, "r²SCAN": 723.2, "PBEsol": 675.7, "LDA": 757.9, "one-shot HSE06": 679.7, "HSE06": 678.0}, {"member": "tetragonal (P4₂/nmc), (101)", "note": "A film that we count as having left this phase is 0.05 J/m² lower in r²SCAN+rVV10.", "r²SCAN+rVV10": 845.3, "r²SCAN": 754.5, "PBEsol": 707.6, "LDA": 797.5, "one-shot HSE06": 710.1, "HSE06": 708.2}], "agreement": {"margin": 3.0, "all methods": {"on_each_member's_sign": {"agree": 11, "disagree": 0}, "on_each_pair's_order": {"agree": 46, "disagree": 8, "too_close_to_tell": 1}}, "r²SCAN against r²SCAN+rVV10": {"on_each_member's_sign": {"agree": 11, "disagree": 0}, "on_each_pair's_order": {"agree": 52, "disagree": 3}, "mean_difference": -102.0, "mean_absolute_difference_as_percent_of_the_mean_size": 12.4, "mean_absolute_difference_in_changes_between_members_as_percent_of_their_mean_size": 18.6}, "PBEsol against r²SCAN+rVV10": {"on_each_member's_sign": {"agree": 11, "disagree": 0}, "on_each_pair's_order": {"agree": 53, "disagree": 1, "too_close_to_tell": 1}, "mean_difference": -143.0, "mean_absolute_difference_as_percent_of_the_mean_size": 17.4, "mean_absolute_difference_in_changes_between_members_as_percent_of_their_mean_size": 10.7}, "LDA against r²SCAN+rVV10": {"on_each_member's_sign": {"agree": 11, "disagree": 0}, "on_each_pair's_order": {"agree": 54, "disagree": 1}, "mean_difference": -41.7, "mean_absolute_difference_as_percent_of_the_mean_size": 5.1, "mean_absolute_difference_in_changes_between_members_as_percent_of_their_mean_size": 15.4}, "one-shot HSE06 against r²SCAN+rVV10": {"on_each_member's_sign": {"agree": 11, "disagree": 0}, "on_each_pair's_order": {"agree": 47, "disagree": 7, "too_close_to_tell": 1}, "mean_difference": -157.0, "mean_absolute_difference_as_percent_of_the_mean_size": 19.1, "mean_absolute_difference_in_changes_between_members_as_percent_of_their_mean_size": 35.6}, "HSE06 against r²SCAN+rVV10": {"on_each_member's_sign": {"agree": 10, "disagree": 0}, "on_each_pair's_order": {"agree": 37, "disagree": 7, "too_close_to_tell": 1}, "mean_difference": -160.0, "mean_absolute_difference_as_percent_of_the_mean_size": 19.3, "mean_absolute_difference_in_changes_between_members_as_percent_of_their_mean_size": 36.6}}}, {"quantity": "the film's gap, in eV", "methods_and_checks": ["Single points, in VASP unless another code is named, on r²SCAN+rVV10 structures that the learned potential PET-MAD searched, at 0 K with static nuclei. One-shot HSE06 is HSE06's energy and levels on r²SCAN+rVV10's orbitals, without self-consistency. The crystals' ionisation energies in HSE06, one-shot or self-consistent, against 9 from photoemission on oxides and GaN: 7% off on average (our mark is 10%), and 3 are too large in size; the changes between them are 71% off (mark 50%), and 24 of 27 go the right way. This missed our marks. A search with twice the effort, from another seed, found a lower form, by over 0.02 J/m², in 0 of 40 bare films that keep their phase. The largest gain was 0.00 J/m², or 0% of their mean surface energy. The records give the forms so found, but a film with no such start may have missed as much. One-shot gaps are wider than self-consistent ones by 10% in TiO2, 32% in CeO2, and within 5% of them in our other compounds that had both."], "members": [{"member": "antipolar orthorhombic (Pbca), (211)", "r²SCAN+rVV10": 4.24, "one-shot HSE06": 5.46}, {"member": "cubic (Fm-3m), (111)", "note": "It keeps its phase only while its symmetry is held.", "r²SCAN+rVV10": 4.7, "one-shot HSE06": 5.89, "HSE06": 5.78}, {"member": "cubic P-43m (the rhombohedral R3m phase before any strain), (111)", "note": "It keeps its phase only while its symmetry is held. Its cut leaves two unlike faces.", "r²SCAN+rVV10": 4.64, "one-shot HSE06": 5.89, "HSE06": 5.76}, {"member": "monoclinic (P2₁/c), (-111)", "r²SCAN+rVV10": 4.44, "one-shot HSE06": 5.66, "HSE06": 5.55}, {"member": "monoclinic (P2₁/c), (111)", "r²SCAN+rVV10": 4.55, "one-shot HSE06": 5.76, "HSE06": 5.64}, {"member": "non-polar orthorhombic (Pbcn), (111)", "note": "A film that we count as having left this phase is 0.16 J/m² lower in r²SCAN+rVV10. Any faces with which it leaves its phase are passed over, so its faces needn't be those that it has at other thicknesses.", "r²SCAN+rVV10": 4.56, "one-shot HSE06": 5.66, "HSE06": 5.52}, {"member": "polar orthorhombic (Pca2₁), (111)", "note": "Its faces have over 11 μC/cm² of uncancelled charge.", "r²SCAN+rVV10": 3.84, "one-shot HSE06": 5.01, "HSE06": 4.82}, {"member": "polar orthorhombic (Pmn2₁), (011)", "note": "It has left its phase, as it was cut.", "r²SCAN+rVV10": 4.49, "one-shot HSE06": 5.72, "HSE06": 5.59}, {"member": "polar orthorhombic (Pmn2₁), (110)", "r²SCAN+rVV10": 4.1, "one-shot HSE06": 5.3, "HSE06": 5.18}, {"member": "rhombohedral (R3), (111)", "note": "It has left its phase, as it was cut, and its middle fits the tetragonal (P4₂/nmc) crystal.", "r²SCAN+rVV10": 4.82, "one-shot HSE06": 6.08, "HSE06": 5.96}, {"member": "tetragonal (P4₂/nmc), (101)", "note": "A film that we count as having left this phase is 0.05 J/m² lower in r²SCAN+rVV10.", "r²SCAN+rVV10": 4.82, "one-shot HSE06": 6.1, "HSE06": 5.98}], "agreement": {"margin": 0.05, "all methods": {"on_each_member's_sign": {"agree": 11, "disagree": 0}, "on_each_pair's_order": {"agree": 48, "disagree": 1, "too_close_to_tell": 6}}, "one-shot HSE06 against r²SCAN+rVV10": {"on_each_member's_sign": {"agree": 11, "disagree": 0}, "on_each_pair's_order": {"agree": 48, "disagree": 1, "too_close_to_tell": 6}, "mean_difference": 1.21, "mean_absolute_difference_as_percent_of_the_mean_size": 27.1, "mean_absolute_difference_in_changes_between_members_as_percent_of_their_mean_size": 15.7}, "HSE06 against r²SCAN+rVV10": {"on_each_member's_sign": {"agree": 10, "disagree": 0}, "on_each_pair's_order": {"agree": 38, "disagree": 1, "too_close_to_tell": 6}, "mean_difference": 1.08, "mean_absolute_difference_as_percent_of_the_mean_size": 24.1, "mean_absolute_difference_in_changes_between_members_as_percent_of_their_mean_size": 20.6}}}, {"quantity": "the crystal's ionisation energy through the film's faces, as their mean, in eV", "methods_and_checks": ["Single points, in VASP unless another code is named, on r²SCAN+rVV10 structures that the learned potential PET-MAD searched, at 0 K with static nuclei. One-shot HSE06 is HSE06's energy and levels on r²SCAN+rVV10's orbitals, without self-consistency. The crystals' ionisation energies in HSE06, one-shot or self-consistent, against 9 from photoemission on oxides and GaN: 7% off on average (our mark is 10%), and 3 are too large in size; the changes between them are 71% off (mark 50%), and 24 of 27 go the right way. This missed our marks. A search with twice the effort, from another seed, found a lower form, by over 0.02 J/m², in 0 of 40 bare films that keep their phase. The largest gain was 0.00 J/m², or 0% of their mean surface energy. The records give the forms so found, but a film with no such start may have missed as much. One-shot gaps are wider than self-consistent ones by 10% in TiO2, 32% in CeO2, and within 5% of them in our other compounds that had both."], "members": [{"member": "antipolar orthorhombic (Pbca), (211)", "r²SCAN+rVV10": 7.6, "one-shot HSE06": 8.35}, {"member": "cubic (Fm-3m), (111)", "note": "It keeps its phase only while its symmetry is held.", "r²SCAN+rVV10": 7.14, "one-shot HSE06": 7.84, "HSE06": 7.8}, {"member": "cubic P-43m (the rhombohedral R3m phase before any strain), (111)", "note": "It keeps its phase only while its symmetry is held. Its cut leaves two unlike faces.", "r²SCAN+rVV10": 7.72, "one-shot HSE06": 8.42, "HSE06": 8.38}, {"member": "monoclinic (P2₁/c), (-111)", "r²SCAN+rVV10": 7.27, "one-shot HSE06": 8.0, "HSE06": 7.97}, {"member": "monoclinic (P2₁/c), (111)", "r²SCAN+rVV10": 7.37, "one-shot HSE06": 8.11, "HSE06": 8.07}, {"member": "non-polar orthorhombic (Pbcn), (111)", "note": "A film that we count as having left this phase is 0.16 J/m² lower in r²SCAN+rVV10. Any faces with which it leaves its phase are passed over, so its faces needn't be those that it has at other thicknesses.", "r²SCAN+rVV10": 7.85, "one-shot HSE06": 8.58, "HSE06": 8.57}, {"member": "polar orthorhombic (Pca2₁), (111)", "note": "Its faces have over 11 μC/cm² of uncancelled charge."}, {"member": "polar orthorhombic (Pmn2₁), (011)", "note": "It has left its phase, as it was cut."}, {"member": "polar orthorhombic (Pmn2₁), (110)", "r²SCAN+rVV10": 7.15, "one-shot HSE06": 7.9, "HSE06": 7.85}, {"member": "rhombohedral (R3), (111)", "note": "It has left its phase, as it was cut, and its middle fits the tetragonal (P4₂/nmc) crystal."}, {"member": "tetragonal (P4₂/nmc), (101)", "note": "A film that we count as having left this phase is 0.05 J/m² lower in r²SCAN+rVV10.", "r²SCAN+rVV10": 7.7, "one-shot HSE06": 8.41, "HSE06": 8.37}], "agreement": {"margin": 0.05, "all methods": {"on_each_member's_sign": {"agree": 8, "disagree": 0}, "on_each_pair's_order": {"agree": 26, "disagree": 0, "too_close_to_tell": 2}}, "one-shot HSE06 against r²SCAN+rVV10": {"on_each_member's_sign": {"agree": 8, "disagree": 0}, "on_each_pair's_order": {"agree": 26, "disagree": 0, "too_close_to_tell": 2}, "mean_difference": 0.726, "mean_absolute_difference_as_percent_of_the_mean_size": 9.7, "mean_absolute_difference_in_changes_between_members_as_percent_of_their_mean_size": 7.4}, "HSE06 against r²SCAN+rVV10": {"on_each_member's_sign": {"agree": 7, "disagree": 0}, "on_each_pair's_order": {"agree": 19, "disagree": 0, "too_close_to_tell": 2}, "mean_difference": 0.687, "mean_absolute_difference_as_percent_of_the_mean_size": 9.2, "mean_absolute_difference_in_changes_between_members_as_percent_of_their_mean_size": 7.8}}}, {"quantity": "the mean surface stress, in N/m", "methods_and_checks": ["Single points, in VASP unless another code is named, on r²SCAN+rVV10 structures that the learned potential PET-MAD searched, at 0 K with static nuclei. One-shot HSE06 is HSE06's energy and levels on r²SCAN+rVV10's orbitals, without self-consistency. It hasn't been checked against measurements. A search with twice the effort, from another seed, found a lower form, by over 0.02 J/m², in 0 of 40 bare films that keep their phase. The largest gain was 0.00 J/m², or 0% of their mean surface energy. The records give the forms so found, but a film with no such start may have missed as much."], "members": [{"member": "antipolar orthorhombic (Pbca), (211)", "r²SCAN+rVV10": 3.99}, {"member": "cubic (Fm-3m), (111)", "note": "It keeps its phase only while its symmetry is held.", "r²SCAN+rVV10": 6.17}, {"member": "cubic P-43m (the rhombohedral R3m phase before any strain), (111)", "note": "It keeps its phase only while its symmetry is held. Its cut leaves two unlike faces.", "r²SCAN+rVV10": 6.04}, {"member": "monoclinic (P2₁/c), (-111)", "r²SCAN+rVV10": 3.17}, {"member": "monoclinic (P2₁/c), (111)", "r²SCAN+rVV10": 3.53}, {"member": "non-polar orthorhombic (Pbcn), (111)", "note": "A film that we count as having left this phase is 0.16 J/m² lower in r²SCAN+rVV10. Any faces with which it leaves its phase are passed over, so its faces needn't be those that it has at other thicknesses.", "r²SCAN+rVV10": 1.59}, {"member": "polar orthorhombic (Pca2₁), (111)", "note": "Its faces have over 11 μC/cm² of uncancelled charge."}, {"member": "polar orthorhombic (Pmn2₁), (011)", "note": "It has left its phase, as it was cut."}, {"member": "polar orthorhombic (Pmn2₁), (110)", "r²SCAN+rVV10": 4.68}, {"member": "rhombohedral (R3), (111)", "note": "It has left its phase, as it was cut, and its middle fits the tetragonal (P4₂/nmc) crystal."}, {"member": "tetragonal (P4₂/nmc), (101)", "note": "A film that we count as having left this phase is 0.05 J/m² lower in r²SCAN+rVV10.", "r²SCAN+rVV10": 5.76}]}, {"quantity": "the vacuum's level beside the polarisation's negative face, over that beside its positive one, in eV", "methods_and_checks": ["Single points, in VASP unless another code is named, on r²SCAN+rVV10 structures that the learned potential PET-MAD searched, at 0 K with static nuclei. One-shot HSE06 is HSE06's energy and levels on r²SCAN+rVV10's orbitals, without self-consistency. It hasn't been checked against measurements. A search with twice the effort, from another seed, found a lower form, by over 0.02 J/m², in 0 of 40 bare films that keep their phase. The largest gain was 0.00 J/m², or 0% of their mean surface energy. The records give the forms so found, but a film with no such start may have missed as much."], "members": [{"member": "polar orthorhombic (Pca2₁), (111)", "note": "Its faces have over 11 μC/cm² of uncancelled charge.", "r²SCAN+rVV10": 1.19, "r²SCAN": 1.19, "PBEsol": 1.08, "LDA": 1.08}, {"member": "polar orthorhombic (Pmn2₁), (011)", "note": "It has left its phase, as it was cut.", "r²SCAN+rVV10": 0.0, "r²SCAN": 0.0, "PBEsol": 0.0, "LDA": 0.0}, {"member": "rhombohedral (R3), (111)", "note": "It has left its phase, as it was cut, and its middle fits the tetragonal (P4₂/nmc) crystal.", "r²SCAN+rVV10": 0.0, "r²SCAN": 0.0, "PBEsol": 0.0, "LDA": 0.0}], "agreement": {"margin": 0.05, "all methods": {"on_each_member's_sign": {"agree": 1, "disagree": 0, "too_close_to_tell": 2}, "on_each_pair's_order": {"agree": 2, "disagree": 0, "too_close_to_tell": 1}}, "r²SCAN against r²SCAN+rVV10": {"on_each_member's_sign": {"agree": 1, "disagree": 0, "too_close_to_tell": 2}, "on_each_pair's_order": {"agree": 2, "disagree": 0, "too_close_to_tell": 1}, "mean_difference": 0.0, "mean_absolute_difference_as_percent_of_the_mean_size": 0.0, "mean_absolute_difference_in_changes_between_members_as_percent_of_their_mean_size": 0.0}, "PBEsol against r²SCAN+rVV10": {"on_each_member's_sign": {"agree": 1, "disagree": 0, "too_close_to_tell": 2}, "on_each_pair's_order": {"agree": 2, "disagree": 0, "too_close_to_tell": 1}, "mean_difference": -0.0367, "mean_absolute_difference_as_percent_of_the_mean_size": 9.2, "mean_absolute_difference_in_changes_between_members_as_percent_of_their_mean_size": 9.2}, "LDA against r²SCAN+rVV10": {"on_each_member's_sign": {"agree": 1, "disagree": 0, "too_close_to_tell": 2}, "on_each_pair's_order": {"agree": 2, "disagree": 0, "too_close_to_tell": 1}, "mean_difference": -0.0367, "mean_absolute_difference_as_percent_of_the_mean_size": 9.2, "mean_absolute_difference_in_changes_between_members_as_percent_of_their_mean_size": 9.2}}}, {"quantity": "the polar shift in the film's middle, as a percentage of the crystal's", "methods_and_checks": ["Single points, in VASP unless another code is named, on r²SCAN+rVV10 structures that the learned potential PET-MAD searched, at 0 K with static nuclei. One-shot HSE06 is HSE06's energy and levels on r²SCAN+rVV10's orbitals, without self-consistency. It hasn't been checked against measurements. A search with twice the effort, from another seed, found a lower form, by over 0.02 J/m², in 0 of 40 bare films that keep their phase. The largest gain was 0.00 J/m², or 0% of their mean surface energy. The records give the forms so found, but a film with no such start may have missed as much."], "members": [{"member": "polar orthorhombic (Pca2₁), (111)", "note": "Its faces have over 11 μC/cm² of uncancelled charge.", "r²SCAN+rVV10": 76.0}, {"member": "polar orthorhombic (Pmn2₁), (011)", "note": "It has left its phase, as it was cut."}, {"member": "polar orthorhombic (Pmn2₁), (110)", "r²SCAN+rVV10": 106.0}, {"member": "rhombohedral (R3), (111)", "note": "It has left its phase, as it was cut, and its middle fits the tetragonal (P4₂/nmc) crystal."}]}]}